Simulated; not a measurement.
{"capacitor": "A film of wurtzite Al₀.₆₇Sc₀.₃₃N (0001), 8 cation planes thick, at the polar bulk's lattice, between Mo(110) electrodes, with Si in place of all the outermost cations at the top face", "model": "It's a periodic stack at 0 K, which starts as one domain with abrupt, coherent interfaces, though the search may move their outermost anions. One slab of the electrode joins the film's top to the next image's bottom, which shorts the capacitor. The cell's area is 82.9 Å², each plane has 9 of the film's cations, and the electrodes are strained onto it. The alloy is one ordered arrangement, with the same composition in every layer, and its rarer cations in zigzag chains of neighbours across the film, so its gap can differ from a random alloy's. Unless a change is named, the film starts stoichiometric, in whole bilayers. Polarisation is counted from the flat, layered form's, so it points to the metal-polar face.", "method": "Plane-wave PAW DFT in VASP 6.6.1 at 520 eV, with 3 irreducible k-points, Gaussian smearing of 0.15 eV and no spin. For each face the learned potential PET-MAD proposed structures, from a basin-hopping search of the registry and the outermost atoms' places, at one orientation of the electrode. Where it found several low ones, they were ranked by three DFT steps each, in a film of 6 cation planes whose middle was held as in the bulk. The whole stack's atoms and its third cell vector were then relaxed in r²SCAN+rVV10, with PET-MAD proposing the steps. Every other method is a single point on that structure. A barrier is the distance from the Fermi level to the film's band edge, extrapolated to its outermost cations along the straight line of the electrostatic potential at its middle's atoms, whose slope is the field. In a polar (001) fluorite that line is fitted with a tail from each face, which falls to 31% a plane, so its field is the one that the middle would have without the faces' distortions. r²SCAN+rVV10's edges are those of a crystal that repeats the film's middle, on a Γ-centred mesh and without spin–orbit coupling. Each other method's edges are those, moved by its difference from r²SCAN+rVV10 in the bulk. r²SCAN+rVV10, PBEsol, LDA and RPBE, whose gaps are too small, are each self-consistent in the whole stack, as is TASK, whose gap is wider. The values with HSE06's edges keep r²SCAN+rVV10's potential and Fermi level in the stack. The polarisation is the Berry phase of the crystal that repeats the middle, and the displacement field adds the electrons' response to the film's field, by PBEsol's optical permittivity. A layer's offset is null where it lacks a fifth or more of the bulk's anions. A contact is a pair within 1.2 times the sum of its covalent radii, and isn't a bond where anions lie between two metals.", "known_errors": "These ideal interfaces miss our marks against measured ones, which are rough, oxidised and full of defects. Our 52 barriers with HSE06's edges are a mean of 0.6 eV (28%) off, counting three that we couldn't calculate as wholly wrong, and their changes between electrodes 0.47 eV (94%), with 71% of signs right. In GaN the Fermi level always came out too near the valence band, by up to 1.2 eV. In our own tests, HSE06 in the whole stack differed from its edges alone by a mean of 0.15 eV, and by up to 0.7 (25%). An electrode twice as thick moved two stacks' barriers by up to 0.07 eV (3%), and Quantum ESPRESSO matched VASP's PBEsol barriers to a mean of 0.01 eV (under 1%). The barriers' changes on switching also miss our mark. Eight are a mean of 0.7 eV (130%) from measured ones, which is worse than guessing no change. SrRuO₃'s screening length on BaTiO₃ is 2.1 and 3.4 times two measured ones. An electrode twice as thick moved two stacks' changes by 0.05 eV (14 and 10%). The four built-in voltages that we checked against measurements were a mean of 1.3 V (about 190%) off, and two had the wrong sign. These energies have no measured values to be checked against. Faces of nearly the same energy can have very different barriers, and the search can miss a lower one. Between HfO₂, Hf₀.₅Zr₀.₅O₂ and ZrO₂ on one electrode, beyond the usual shift between those films, 30% of the barriers differed by over 0.25 eV (14% of their mean), and the worst by 2.5 eV, which can reverse the change on switching. So such a difference may come from the face that was found, and not from the film or electrode.", "doubts": ["Some of these results are doubtful; see the notes after them."], "the_film's_bulk": {"lattice": "stress-free", "atoms_in_its_cell": 12, "that_cell's_r²SCAN+rVV10_edges_A": [5.636, 5.657, 4.96], "angles_deg": [90.0, 90.0, 119.9], "gaps_eV": {"r²SCAN+rVV10": 3.28, "PBEsol": 2.8, "LDA": 2.75, "RPBE": 2.94, "TASK": 3.93, "HSE06": 4.2}, "the_polar_phase's_r²SCAN+rVV10_polarisation_across_the_film_uC_per_cm2": 106.3, "its_PBEsol_optical_permittivity": 5.7}, "the_electrodes": {"crystal": "bcc Mo", "face": "Mo(110)", "r²SCAN+rVV10_bulk_a_b_c_A": [3.14, 3.14, 3.14], "principal_strains_to_fit_the_film_percent": [3.6, -4.3], "atomic_planes": 5, "atoms_in_its_first_plane": {"Mo": 12}}, "on_switching": {"about": "Each polarity has its own lowest interfaces, so these include any change in their bonding or registry, which a real electrode may not follow. The effective screening length is ε₀ times the barrier's change over the displacement field's, and is negative where that bonding outweighs the imperfect screening.", "the_bottom_electrode": {"electron_barrier_with_the_polarisation_pointing_away_less_towards_it_eV": {"the_methods_agree_in_sign": "yes", "PBEsol_on_a_finer_k-mesh": -0.28}}, "the_top_electrode": {"electron_barrier_with_the_polarisation_pointing_away_less_towards_it_eV": {"r²SCAN+rVV10": -1.22, "PBEsol": -1.16, "LDA": -1.16, "RPBE": -1.15, "TASK": -1.28, "the_methods_agree_in_sign": "yes", "PBEsol_on_a_finer_k-mesh": -1.17}, "r²SCAN+rVV10_effective_screening_length_A": -0.048}, "built-in_voltage_as_the_top's_electron_barrier_less_the_bottom's_interpolated_to_no_displacement_field_V": {"the_methods_agree_in_sign": "yes"}, "mean_of_the_two_electron_barriers_upwards_less_downwards_eV": {"r²SCAN+rVV10": 0.45, "PBEsol": 0.44, "LDA": 0.45, "RPBE": 0.42, "TASK": 0.46, "the_methods_agree_in_sign": "yes"}, "energy_polarised_upwards_less_downwards_J_per_m2": {"r²SCAN+rVV10": -0.3, "PBEsol": -0.36, "LDA": -0.36, "RPBE": -0.25, "the_methods_agree_in_sign": "yes", "PBEsol_on_a_finer_k-mesh": -0.35}, "r²SCAN+rVV10_voltage_on_the_top_electrode_that_would_make_both_equally_stable_to_first_order_V": 0.14}, "what_the_change_does": {"about": "These are against the same capacitor with no change. The changed face was searched afresh, so they include any change in its reconstruction or registry, which can outweigh a small change's own effect.", "without_the_change": "It stays polar, with 103% of the bulk's polarisation across its middle.", "polarised_upwards": {"outcome": "It stays polar, with 105% of the bulk's polarisation across its middle.", "shift_of_the_top's_electron_barrier_eV": {"the_methods_agree_in_sign": "yes"}}, "polarised_downwards": {"outcome": "It stays polar, with 102% of the bulk's polarisation across its middle.", "shift_of_the_top's_electron_barrier_eV": {"the_methods_agree_in_sign": "yes"}}}, "polarised_upwards": {"outcome": "It stays polar, with 105% of the bulk's polarisation across its middle.", "between_the_outermost_cation_planes_A": 17.78, "barriers_at_the_bottom_and_top_eV": {"HSE06's edges on r²SCAN+rVV10's line-up": {"for_electrons": [1.37, 2.39], "for_holes": [2.92, 1.9]}, "r²SCAN+rVV10": {"for_electrons": [1.03, 2.05], "for_holes": [2.35, 1.33]}, "PBEsol": {"for_electrons": [0.8, 1.72], "for_holes": [2.09, 1.17]}, "LDA": {"for_electrons": [0.76, 1.67], "for_holes": [2.08, 1.17]}, "RPBE": {"for_electrons": [0.89, 1.83], "for_holes": [2.14, 1.21]}, "TASK": {"for_electrons": [1.36, 2.5], "for_holes": [2.66, 1.52]}, "PBEsol_on_a_finer_k-mesh": {"for_electrons": [0.8, 1.72], "for_holes": [2.09, 1.17]}}, "upward_field_in_the_film_MV_per_cm": {"r²SCAN+rVV10": 5.7, "PBEsol": 5.2, "LDA": 5.1, "RPBE": 5.3, "TASK": 6.4}, "r²SCAN+rVV10_in_the_middle": {"upward_polarisation_of_its_structure_at_no_field_uC_per_cm2": 111.4, "upward_displacement_field_uC_per_cm2": 114.3, "strain_across_the_film_percent": 0.7}, "r²SCAN+rVV10_cation_planes_from_the_bottom": {"height_A": [0.0, 2.49, 4.98, 7.48, 9.98, 12.47, 14.97, 17.78], "cations'_offset_above_their_layer's_anions_A": [0.56, 0.53, 0.53, 0.54, 0.53, 0.53, 0.54, 0.88], "that_offset_in_the_bulk_A": [0.5, 0.5, 0.5, 0.5, 0.5, 0.5, 0.5, 0.5], "states_at_the_Fermi_level_per_eV_and_cation": [0.041, 0.0041, 0.00052, 7.9e-05, 0.00015, 0.00081, 0.0064, 0.051], "cations'_mean_Bader_charge_e": [2.18, 2.23, 2.23, 2.23, 2.22, 2.23, 2.24, 1.62]}, "r²SCAN+rVV10_interfaces": {"bottom": {"outermost_cations_to_the_electrode's_first_plane_A": 2.55, "that_plane's_buckling_A": 0.29, "outermost_non-metals'_heights_beyond_those_cations_A": {"N": [0.2, 0.24, 0.39, 0.45, 0.65, 0.67, 0.7, 0.83, 0.88]}, "contacts_from_the_film_to_the_electrode": [{"pair": "N–Mo", "per_nm2": 19.3, "shortest_and_mean_A": [2.06, 2.32]}, {"pair": "Al–Mo", "per_nm2": 13.3, "shortest_and_mean_A": [2.66, 2.92]}, {"pair": "Sc–Mo", "per_nm2": 14.5, "shortest_and_mean_A": [2.75, 3.24]}], "Bader_charge_of_the_electrode's_nearer_half_e_per_nm2": 3.43, "outermost_non-metals'_mean_Bader_charges_e": {"N": -2.01}, "search": "PET-MAD relaxed 192 structures, and DFT tried 4. In J/m² over the chosen one they had 0.00, 0.31, 0.23, 0.30 in r²SCAN+rVV10, roughly, and 0.00, 0.25, 0.29, 0.30 on PET-MAD."}, "top": {"outermost_cations_to_the_electrode's_first_plane_A": 2.22, "that_plane's_buckling_A": 0.24, "outermost_non-metals'_heights_beyond_those_cations_A": {"N": [-1.04, -1.03, -0.95, -0.93, -0.91, -0.89, -0.89, -0.79, -0.49]}, "contacts_from_the_film_to_the_electrode": [{"pair": "Si–Mo", "per_nm2": 26.5, "shortest_and_mean_A": [2.45, 2.7]}, {"pair": "N–Mo", "per_nm2": 1.2, "shortest_and_mean_A": [2.62, 2.62]}], "the_film_is_reconstructed_here": "Its outermost cations lie up to 1.5 Å from the bulk's sites.", "Bader_charge_of_the_electrode's_nearer_half_e_per_nm2": 1.15, "outermost_non-metals'_mean_Bader_charges_e": {"N": -2.24}, "search": "PET-MAD relaxed 192 structures, and DFT tried 4. In J/m² over the chosen one they had 0.10, 0.06, 0.00, 0.17 in r²SCAN+rVV10, roughly, and -0.04, -0.04, 0.00, 0.02 on PET-MAD."}}, "r²SCAN+rVV10_structure": {"formula": "Sc21N72Al42Si9Mo60", "cell_A": [[5.636, 0.0, 0.0], [-2.818, 14.715, 0.0], [-0.574, -0.185, 31.41]], "only_these_atoms_are_printed": "those from 0.7 Å inside the outermost cations' planes to 3.7 Å outside", "atoms_x_y_z_A": "Mo -0.56 10.31 -2.72; Mo 1.81 7.61 -2.65; Mo 4.43 0.40 -2.64; Mo 3.85 5.19 -2.60; Mo 0.70 12.55 -2.58; Mo 0.04 2.67 -2.54; Mo 1.69 0.13 -2.52; Mo -1.13 7.84 -2.51; Mo 2.68 2.80 -2.50; Mo 0.77 5.29 -2.48; Mo -2.32 12.54 -2.46; Mo 2.28 9.92 -2.43; N -0.92 11.62 -0.88; N 4.41 1.85 -0.83; N 1.88 12.93 -0.70; N 1.54 3.01 -0.67; N 1.68 6.64 -0.65; N -1.04 7.98 -0.45; N -0.91 4.92 -0.39; N 2.11 9.82 -0.24; N -0.84 14.67 -0.20; Sc 0.00 9.75 -0.09; Sc 5.55 0.06 -0.06; Sc 2.62 4.84 -0.04; Al 0.06 13.05 0.00; Al 2.69 1.64 0.01; Al 2.91 11.48 0.02; Al 2.81 8.08 0.03; Al -0.18 3.25 0.05; Al -0.06 6.53 0.08; N 2.88 4.96 17.29; Si -0.80 11.00 17.54; Si -1.19 7.92 17.56; Si -0.81 5.02 17.57; Si 1.75 3.49 17.65; Si 1.97 11.53 17.78; Si 1.41 8.92 17.83; Si 3.48 1.09 17.88; Si 2.29 6.57 17.97; Si 2.45 14.14 18.25; Mo 3.02 4.96 19.91; Mo 1.07 7.48 19.92; Mo 2.02 10.01 19.96; Mo 2.94 12.47 19.97; Mo -0.84 9.95 19.97; Mo 0.13 12.38 19.97; Mo 3.88 7.48 19.98; Mo 0.13 5.03 19.99; Mo 4.94 2.58 20.00; Mo 1.22 0.16 20.04; Mo 2.01 2.60 20.11; Mo 3.87 0.22 20.15"}}, "polarised_downwards": {"outcome": "It stays polar, with 102% of the bulk's polarisation across its middle.", "between_the_outermost_cation_planes_A": 17.66, "barriers_at_the_bottom_and_top_eV": {"HSE06's edges on r²SCAN+rVV10's line-up": {"for_electrons": [1.69, 1.17], "for_holes": [2.4, 2.92]}, "r²SCAN+rVV10": {"for_electrons": [1.35, 0.83], "for_holes": [1.83, 2.35]}, "PBEsol": {"for_electrons": [1.09, 0.56], "for_holes": [1.6, 2.13]}, "LDA": {"for_electrons": [1.03, 0.5], "for_holes": [1.61, 2.14]}, "RPBE": {"for_electrons": [1.19, 0.68], "for_holes": [1.64, 2.15]}, "TASK": {"for_electrons": [1.72, 1.23], "for_holes": [2.1, 2.59]}, "PBEsol_on_a_finer_k-mesh": {"for_electrons": [1.08, 0.55], "for_holes": [1.61, 2.14]}}, "r²SCAN+rVV10_in_the_middle": {"upward_polarisation_of_its_structure_at_no_field_uC_per_cm2": -108.5, "upward_displacement_field_uC_per_cm2": -110.0, "strain_across_the_film_percent": 0.5}, "r²SCAN+rVV10_cation_planes_from_the_bottom": {"height_A": [0.0, 2.51, 5.0, 7.49, 9.98, 12.48, 14.93, 17.66], "cations'_offset_above_their_layer's_anions_A": [-0.55, -0.52, -0.52, -0.52, -0.52, -0.52, -0.49, -0.29], "that_offset_in_the_bulk_A": [-0.5, -0.5, -0.5, -0.5, -0.5, -0.5, -0.5, -0.5], "states_at_the_Fermi_level_per_eV_and_cation": [0.052, 0.011, 0.0012, 0.00026, 0.00013, 0.0015, 0.0031, 0.037], "cations'_mean_Bader_charge_e": [2.04, 2.22, 2.22, 2.22, 2.22, 2.23, 2.22, 2.37]}, "r²SCAN+rVV10_interfaces": {"bottom": {"outermost_cations_to_the_electrode's_first_plane_A": 2.59, "that_plane's_buckling_A": 0.43, "outermost_non-metals'_heights_beyond_those_cations_A": {"N": [-0.65, -0.6, -0.6, -0.58, -0.57, -0.56, -0.52, -0.51, -0.32]}, "contacts_from_the_film_to_the_electrode": [{"pair": "N–Mo", "per_nm2": 1.2, "shortest_and_mean_A": [2.63, 2.63]}, {"pair": "Al–Mo", "per_nm2": 19.3, "shortest_and_mean_A": [2.75, 3.01]}, {"pair": "Sc–Mo", "per_nm2": 18.1, "shortest_and_mean_A": [2.78, 3.5]}], "Bader_charge_of_the_electrode's_nearer_half_e_per_nm2": -3.22, "outermost_non-metals'_mean_Bader_charges_e": {"N": -2.21}, "search": "PET-MAD relaxed 192 structures, and DFT tried 4. In J/m² over the chosen one they had 0.00, 0.04, 0.25, 0.27 in r²SCAN+rVV10, roughly, and 0.00, 0.20, 0.25, 0.26 on PET-MAD."}, "top": {"outermost_cations_to_the_electrode's_first_plane_A": 2.55, "that_plane's_buckling_A": 0.25, "outermost_non-metals'_heights_beyond_those_cations_A": {"N": [0.17, 0.17, 0.2, 0.28, 0.28, 0.33, 0.35, 0.38, 0.49]}, "contacts_from_the_film_to_the_electrode": [{"pair": "N–Mo", "per_nm2": 12.1, "shortest_and_mean_A": [2.15, 2.33]}, {"pair": "Si–Mo", "per_nm2": 15.7, "shortest_and_mean_A": [2.37, 2.74]}], "the_film_is_reconstructed_here": "Its outermost cations lie up to 1.2 Å from the bulk's sites.", "this_face_has_reacted": "The electrode took 3 of the film's N in each cell, against 9 of its cations in a plane.", "Bader_charge_of_the_electrode's_nearer_half_e_per_nm2": 3.01, "outermost_non-metals'_mean_Bader_charges_e": {"N": -2.18}, "search": "PET-MAD relaxed 192 structures, and DFT tried 4. In J/m² over the chosen one they had 0.00, 0.15, 0.20, 0.24 in r²SCAN+rVV10, roughly, and 0.00, 0.19, 0.19, 0.30 on PET-MAD."}}, "r²SCAN+rVV10_structure": {"formula": "Si9N72Sc21Al42Mo60", "cell_A": [[5.636, 0.0, 0.0], [-2.818, 14.715, 0.0], [-2.308, -4.743, 31.618]], "only_these_atoms_are_printed": "those from 0.7 Å inside the outermost cations' planes to 3.7 Å outside", "atoms_x_y_z_A": "Mo -1.64 9.84 -2.74; Mo 3.12 0.01 -2.73; Mo 1.25 2.45 -2.66; Mo -0.69 4.85 -2.65; Mo 4.07 2.39 -2.65; Mo 3.00 7.45 -2.57; Mo -0.63 12.28 -2.57; Mo 2.22 4.85 -2.57; Mo 0.20 7.30 -2.56; Mo 2.19 12.20 -2.55; Mo 1.11 9.80 -2.45; Mo 0.31 0.03 -2.31; Al -1.85 13.03 -0.08; Al 3.86 6.53 -0.03; Al 0.98 1.71 -0.03; Al 1.01 11.46 -0.02; Al 1.07 8.15 0.00; Al 3.79 3.29 0.00; Sc 3.70 0.01 0.03; Sc -1.81 9.84 0.03; Sc 0.93 4.88 0.09; N 0.19 0.01 0.32; N 0.29 9.80 0.51; N 3.01 4.93 0.52; N 2.86 8.02 0.56; N -0.07 12.90 0.57; N 0.01 6.69 0.58; N 2.78 11.61 0.60; N 2.76 1.82 0.60; N -0.07 3.12 0.65; Si 0.09 13.05 17.33; Si -0.23 3.25 17.34; Si 2.52 1.74 17.35; Si 2.82 11.53 17.36; Si 2.71 8.16 17.42; Si -0.06 6.58 17.42; N 2.55 0.04 17.83; N 3.18 9.87 17.83; N -0.60 4.95 17.85; N -1.47 12.52 17.94; N 3.81 2.74 17.94; N 1.09 2.45 17.99; N 1.42 12.25 18.00; N -1.31 7.65 18.04; N 1.35 7.35 18.15; Si -0.67 9.41 18.15; Si 3.24 4.48 18.22; Si -1.97 14.23 18.32; Mo -0.10 7.54 20.10; Mo 0.87 2.55 20.13; Mo 1.60 12.42 20.14; Mo 3.72 2.59 20.19; Mo 2.71 0.16 20.20; Mo -1.21 12.41 20.21; Mo 2.57 7.47 20.22; Mo 3.44 9.96 20.23; Mo 0.67 10.01 20.23; Mo -0.89 5.06 20.24; Mo 1.83 4.99 20.25; Mo 5.44 0.15 20.35"}}, "notes_on_the_results": {"doubts": ["With the film polarised downwards, the top face reacted in the search and isn't abrupt, as the electrode took 3 of the film's N in each cell, against 9 of its cations in a plane."]}, "run_times": ["r²SCAN+rVV10 relaxation of the film's bulk crystal in VASP (12 atoms): 1,844 s on 32 vCPUs (AMD EPYC).", "r²SCAN+rVV10, PBEsol, LDA, RPBE, TASK band edges of the film's bulk crystal in VASP (12 atoms): 82 s on 32 vCPUs (Intel Xeon).", "HSE06 band edges of the film's bulk crystal in VASP (12 atoms): 927 s on 32 vCPUs (AMD EPYC).", "r²SCAN+rVV10 Berry phases and PBEsol optical permittivity of the film's bulk crystal in VASP (12 atoms): 672 s on 32 vCPUs (AMD EPYC).", "r²SCAN+rVV10 relaxation of an electrode's bulk crystal in VASP (2 atoms): 164 s on 16 vCPUs (AMD EPYC).", "search for an interface's structure with the learned potential PET-MAD, 4 runs (132 atoms): 606 to 891 s each on 32 vCPUs (AMD EPYC).", "first relaxation of a capacitor with the learned potential PET-MAD, 18 runs (168 to 204 atoms): 15 to 37 s each on 8 vCPUs (AMD EPYC).", "r²SCAN+rVV10 relaxation of a capacitor in VASP, with steps from PET-MAD, 20 runs (168 to 204 atoms): 2,492 to 10,475 s each on 32 vCPUs (AMD EPYC, Intel Xeon).", "r²SCAN+rVV10 single point of a capacitor in VASP, with Bader charges by critic2, 3 runs (204 atoms): 1,691 to 2,587 s each on 32 vCPUs (AMD EPYC).", "PBEsol, LDA, RPBE single points of a capacitor in VASP, 3 runs (204 atoms): 1,679 to 2,216 s each on 32 vCPUs (AMD EPYC, Intel Xeon).", "PBEsol single point of a capacitor in VASP, 3 runs (204 atoms): 1,101 to 1,498 s each on 32 vCPUs (AMD EPYC, Intel Xeon).", "r²SCAN+rVV10 single point of a capacitor with spin in VASP, 3 runs (204 atoms): 2,960 to 5,521 s each on 32 vCPUs (AMD EPYC, Intel Xeon).", "TASK single point of a capacitor in VASP, 3 runs (204 atoms): 1,448 to 3,376 s each on 32 vCPUs (AMD EPYC, Intel Xeon).", "r²SCAN+rVV10 band edges and Berry phase of a crystal that repeats the film's middle in VASP, 3 runs (12 atoms): 79 to 150 s each on 32 vCPUs (AMD EPYC, Intel Xeon)."]}